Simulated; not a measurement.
{"subject": "A step of wet etching: the Si–H bond of SiF₃–H, attacked in water by H₂O₂, as an oxidant, with 3 further water molecules", "context": "The molecule can be a dissolved product of etching. The etchant is met in peroxide baths. Clusters and etchants are crossed systematically, so this needn't be a workable etch, and one step's rate isn't a film's etch rate.", "cluster_smiles": "F[Si:1](F)(F)[H:2]", "etchant_smiles": "[OH:3][OH:4]", "numbered_atoms": "1 is the centre, 2 leaves it, and 3 or an atom like it attacks, and parts from 4. Protons on N, O, S and halogens are free to move, so the names are of the starting forms.", "total_charge": 0, "method": {"search": "A learned potential (OrbMol-v2), with a correction for the solvent that we fitted to DFT, searched at random for the complexes, intermediates and saddles, with protons passing directly or by way of the other molecules. It kept only paths on which the named etchant breaks the named bond, though a water may bind the centre too, and which leave the cluster's other bonds whole. So an attack by another of the molecules, on another bond or on a capping group may be faster. Most of that search ran on a quicker network that we taught to copy the potential, which then refined the lowest. All structures are closed shells, so no path by way of radicals, or of the solid's own electrons and holes, was searched.", "structures_and_vibrations": "B3LYP-D4 in PySCF, in a C-PCM continuum of water with SMD's radii (but at least 2 Å for metals), then converged the lowest candidates, followed each saddle downhill to both its ends by relaxations in short steps, and gave the vibrations, by differences of its forces. Its basis is def2-SVP on H to F, and def2-TZVP on heavier atoms without the main groups' f functions, with diffuse functions on N, chalcogens and halogens. Every structure, vibration and energy here is from DFT or beyond. ", "energies": "Final energies are single points by PySCF, in the def2-TZVPD basis with density fitting, in SMD's continuum of water at 25 °C, with SMD18's radii for Br and I and at least 2 Å for each metal. Elements past Kr have def2's scalar-relativistic core potentials, and there is no other relativity, no spin–orbit coupling and no counterpoise correction. The second continuum is C-PCM, with 1.2 times the van der Waals radii (1.32 Å for H, and at least 2.4 Å for metals) and no surface tensions. The values in a vacuum are on the same structures. There most ions with two or more negative charges don't bind their last electrons, which only the basis holds in. CCSD(T) is a composite estimate of its basis limit in a vacuum, with ωB97M-V's solvation energy added: Hartree–Fock in quadruple zeta, MP2's correlation extrapolated from triple and quadruple zeta (both by PySCF), and Psi4's DLPNO-CCSD(T) less its local MP2 in triple zeta, with its normal cut-offs, but for a tight one on pairs and looser ones on triples. The bases are jun-cc-pV(n+d)Z for H, B to F and Al to Cl, cc-pwCVnZ for the d block, and aug-cc-pwCVnZ less its highest diffuse shell for the heavier p block, with core potentials from Cu on. The d block's outer cores and the heavier p block's d shells are correlated, and other cores are frozen. On 14 small reactions of ours, the local approximation was 0.014 eV (0.6% of their mean size) from canonical CCSD(T) on average, and at most 0.04 eV (3%), and bound every complex a little too weakly.", "charges_and_bond_orders": "Charges, Wiberg's bond orders (both in intrinsic atomic orbitals) and frontier levels are ωB97M-V's in SMD. Atoms are numbered by their lines in that point's own structure, and angles are in degrees.", "free_energies": "A free energy adds to each method's energy the zero-point and thermal terms of a rigid rotor and harmonic oscillator, with Grimme's free-rotor entropy for soft modes, at 1 mol/L. Each state is the lowest arrangement that was found for it, with no symmetry number or entropy of conformers, so values are for one bond. Changes of conformer and of hydrogen bonds, the moves of protons away from an intermediate's centre or within the reactants' and products' complexes, and a metal's uptake of water are all taken to be fast.", "barriers_and_rates": "The barrier is the largest rise in free energy along the path, from the separate reactants, their complex, or any intermediate that is reached before that rise's top. B3LYP-D4, with estimated thermal terms, judges which minima off the path are so reached. But where such a minimum seemed deep enough to raise the barrier, and its way in lay within about 30 kJ/mol of that top, ωB97M-V at 25 °C settles it for all methods. Every method's barrier is along the path that is lowest by ωB97M-V, which needn't be its own lowest. Rates are Eyring's, with no tunnelling or recrossing. The continuum is that of pure water at 25 °C at every temperature, which is a rough stand-in for a hot or concentrated bath, and its own entropy is counted in the energy. Bringing molecules together costs a gas's entropy here, so a barrier from the separate reactants probably grows too fast with temperature, by roughly 15 kJ/mol in 100 K, and these rates give no reliable activation energy."}, "known_errors": "These calculations missed their check against measurements, in every method. On 31 measured rates of molecules in water, ωB97M-V's barriers are 13 kJ/mol (17%) off on average, which is over a hundredfold in rate. It orders 49 of 53 clearly different pairs of molecules' rates rightly, but its differences are about as far off as the measured ones are large. Against 19 etch rates of Si, Ge and their compounds, each taken as one site's barrier, it's 27 kJ/mol (30%) off, and orders only 16 of 21 clear pairs rightly, so it doesn't predict selectivities. Its 22 activation energies are 30 kJ/mol (51%) too low on average. No molecule tested an oxidation, fluoride's attack on Si, or any bond of Si or Ge but Si–O, and nothing tested HfO₂, ZrO₂, a low-k film or any III–V compound but AlN. For Si–Si and Si–H bonds, ωB97M-V's barriers are 4 kJ/mol (5%) off on average against five etch rates of silicon, in baths with no oxidant. In our oxidations by peroxides, ωB97M-V is on average 14 kJ/mol (about 12% of the barrier) above CCSD(T) at 100 highest saddles whose O–O is over 1.7 Å, by up to 49, but on average level with it at 292 shorter ones. So a barrier with a long O–O is probably too high, and its choice between two mechanisms with unlike O–O lengths is unreliable. The products' complex is the lowest oxidised form that was found, which may lie further steps beyond the last saddle. In our own tests, three new searches in place of the one, with an earlier and less thorough way of following them up, moved 102 barriers by 4 kJ/mol (6%) on average, 13 of them by over 10, and by at most 26. Converging and vibrating the structures again in a triple-zeta basis on every atom moved 21 smaller cases' barriers by 1.2 kJ/mol (1.4%) on average, and by at most 4. The forces leave out the grid's response. Adding it, on a finer grid, moved 34 structures' free energies by 0.3 kJ/mol on average (0.4% of a typical barrier), and by at most 3.", "separate_reactants": {"about": "The zero of every level is the cluster alone at 1 mol/L, and the etchant together with its waters at 1 mol/L, each in the continuum.", "cluster": {"centre": "Si2", "centre's_charge": 1.9, "centre's_neighbours": [{"atoms": "Si2–H5", "group": "H, which leaves", "length_ang": 1.453, "bond_order": 0.87, "charge": -0.18}, {"atoms": "Si2–F1", "group": "F", "length_ang": 1.59, "bond_order": 0.66, "charge": -0.57, "hydrogen_bonds_accepted": 0, "angle_from_the_leaving_atom": 112}, {"atoms": "Si2–F3", "group": "F", "length_ang": 1.59, "bond_order": 0.66, "charge": -0.57, "hydrogen_bonds_accepted": 0, "angle_from_the_leaving_atom": 112}, {"atoms": "Si2–F4", "group": "F", "length_ang": 1.59, "bond_order": 0.66, "charge": -0.57, "hydrogen_bonds_accepted": 0, "angle_from_the_leaving_atom": 112}], "highest_filled_eV": -13.462, "lowest_empty_eV": 1.014}, "etchant_with_its_waters": {"molecules": "H₂O₂ + 3 H₂O", "highest_filled_eV": -10.452}}, "mechanism": "oxidation in several steps", "lowest_path_found": [{"point": "held point 1", "what": "No lower saddle was found for this part, in which Si2–O7 forms and H12 moves from O7 to O8. In its place this is the structure relaxed with H5–O7 held apart, from which DFT falls to this part's other end when it's let go. But that descent doesn't close the held bond, and stops with those atoms still 2.18 Å apart.", "force_left_on_that_bond_eV_per_ang": 0.13, "free_energy_at_25_C_kJ_per_mol": {"ωB97M-V": 24.8, "PBE0-D3(BJ)": 26.7, "r²SCAN-D4": 21.6, "LC-ωPBE-D3(BJ)": 28.2, "CCSD(T)": 31.5, "ωB97M-V in C-PCM": 24.1}, "energy_without_thermal_terms_by_ωB97M-V_kJ_per_mol": -18.2, "note": "By ωB97M-V, with the thermal terms, it lies under a neighbouring minimum, and so is no barrier from that side.", "centre": "Si2", "centre's_charge": 1.84, "centre's_neighbours": [{"atoms": "Si2–H5", "group": "H, which leaves", "length_ang": 1.454, "bond_order": 0.86, "charge": -0.19}, {"atoms": "Si2–F1", "group": "F", "length_ang": 1.613, "bond_order": 0.62, "charge": -0.59, "hydrogen_bonds_accepted": 0, "angle_from_the_leaving_atom": 105}, {"atoms": "Si2–F3", "group": "F", "length_ang": 1.595, "bond_order": 0.65, "charge": -0.57, "hydrogen_bonds_accepted": 0, "angle_from_the_leaving_atom": 118}, {"atoms": "Si2–F4", "group": "F", "length_ang": 1.595, "bond_order": 0.65, "charge": -0.58, "hydrogen_bonds_accepted": 0, "angle_from_the_leaving_atom": 118}], "other_changing_bonds": [{"atoms": "H5–O7", "length_ang": 2.566, "bond_order": 0}]}, {"point": "intermediate 1", "what": "an adduct", "molecules": "SiH₂O₂F₃⁻ + H₃O⁺ + 2 H₂O", "free_energy_at_25_C_kJ_per_mol": {"ωB97M-V": 28.2, "PBE0-D3(BJ)": 24.2, "r²SCAN-D4": 14.3, "LC-ωPBE-D3(BJ)": 27.5, "CCSD(T)": 40.8, "ωB97M-V in C-PCM": 36.8}, "energy_without_thermal_terms_by_ωB97M-V_kJ_per_mol": -27.5, "centre": "Si2", "centre's_charge": 1.78, "centre's_neighbours": [{"atoms": "Si2–H5", "group": "H, which leaves", "length_ang": 1.477, "bond_order": 0.8, "charge": -0.24}, {"atoms": "Si2–F1", "group": "F", "length_ang": 1.634, "bond_order": 0.6, "charge": -0.6, "hydrogen_bonds_accepted": 0, "angle_from_the_leaving_atom": 125}, {"atoms": "Si2–F3", "group": "F", "length_ang": 1.685, "bond_order": 0.52, "charge": -0.65, "hydrogen_bonds_accepted": 0, "angle_from_the_leaving_atom": 91}, {"atoms": "Si2–F4", "group": "F", "length_ang": 1.644, "bond_order": 0.58, "charge": -0.6, "hydrogen_bonds_accepted": 1, "angle_from_the_leaving_atom": 124}, {"atoms": "Si2–O6", "group": "O(O)", "length_ang": 1.804, "bond_order": 0.51, "charge": -0.51, "hydrogen_bonds_accepted": 1, "angle_from_the_leaving_atom": 83}]}, {"point": "saddle 1", "what": "Between the two ends of its descents, H5–O7 forms, Si2–H5 breaks, O6–O7 breaks and H16 moves from O9 to O6.", "unstable_mode_per_cm": "600i", "that_mode_mostly_changes": ["H5–O7", "O6–O7"], "free_energy_at_25_C_kJ_per_mol": {"ωB97M-V": 77.4, "PBE0-D3(BJ)": 59.1, "r²SCAN-D4": 23.3, "LC-ωPBE-D3(BJ)": 93.4, "CCSD(T)": 79.4, "ωB97M-V in C-PCM": 80.0}, "energy_without_thermal_terms_by_ωB97M-V_kJ_per_mol": 33.5, "centre": "Si2", "centre's_charge": 1.87, "centre's_neighbours": [{"atoms": "Si2–H5", "group": "H, which leaves", "length_ang": 1.556, "bond_order": 0.56, "charge": -0.17}, {"atoms": "Si2–F1", "group": "F", "length_ang": 1.626, "bond_order": 0.59, "charge": -0.6, "hydrogen_bonds_accepted": 0, "angle_from_the_leaving_atom": 95}, {"atoms": "Si2–F3", "group": "F", "length_ang": 1.624, "bond_order": 0.6, "charge": -0.6, "hydrogen_bonds_accepted": 0, "angle_from_the_leaving_atom": 96}, {"atoms": "Si2–F4", "group": "F", "length_ang": 1.651, "bond_order": 0.56, "charge": -0.59, "hydrogen_bonds_accepted": 1, "angle_from_the_leaving_atom": 162}, {"atoms": "Si2–O7", "group": "O(O)", "length_ang": 1.684, "bond_order": 0.69, "charge": -0.54, "hydrogen_bonds_accepted": 0, "angle_from_the_leaving_atom": 65}], "other_changing_bonds": [{"atoms": "H5–O7", "length_ang": 1.751, "bond_order": 0.21}, {"atoms": "O6–O7", "length_ang": 1.672, "bond_order": 0.69}, {"atoms": "O6–H16", "length_ang": 1.044, "bond_order": 0.62}, {"atoms": "O9–H16", "length_ang": 1.489, "bond_order": 0.21}]}, {"point": "the products' complex", "molecules": "SiH₂O₂F₃⁻ + H₃O⁺ + 2 H₂O", "free_energy_at_25_C_kJ_per_mol": {"ωB97M-V": -431.3, "PBE0-D3(BJ)": -429.9, "r²SCAN-D4": -440.8, "LC-ωPBE-D3(BJ)": -434.1, "CCSD(T)": -430.7, "ωB97M-V in C-PCM": -421.5}, "energy_without_thermal_terms_by_ωB97M-V_kJ_per_mol": -502.6, "centre": "Si2", "centre's_charge": 2.01, "centre's_neighbours": [{"atoms": "Si2–H5", "group": "H(O), which leaves", "length_ang": 2.244, "bond_order": 0, "charge": 0.42}, {"atoms": "Si2–F1", "group": "F", "length_ang": 1.721, "bond_order": 0.47, "charge": -0.61, "hydrogen_bonds_accepted": 1}, {"atoms": "Si2–F3", "group": "F", "length_ang": 1.704, "bond_order": 0.51, "charge": -0.65, "hydrogen_bonds_accepted": 0}, {"atoms": "Si2–F4", "group": "F", "length_ang": 1.637, "bond_order": 0.59, "charge": -0.6, "hydrogen_bonds_accepted": 0}, {"atoms": "Si2–O7", "group": "OH", "length_ang": 1.674, "bond_order": 0.69, "charge": -0.88, "hydrogen_bonds_accepted": 1}, {"atoms": "Si2–O8", "group": "OH", "length_ang": 1.674, "bond_order": 0.69, "charge": -0.88, "hydrogen_bonds_accepted": 1}]}], "barrier": {"at_25_C_kJ_per_mol": {"ωB97M-V": 77.4, "PBE0-D3(BJ)": 59.1, "r²SCAN-D4": 23.3, "LC-ωPBE-D3(BJ)": 93.4, "CCSD(T)": 79.4, "ωB97M-V in C-PCM": 80.0}, "range_over_the_methods_kJ_per_mol": 70.1, "that_range_as_percent_of_ωB97M-V's_barrier": 91, "by_ωB97M-V_it_runs": "from the separate reactants to saddle 1", "its_parts_by_ωB97M-V_kJ_per_mol": {"energy_in_a_vacuum": 21.3, "the_continuum": 12.2, "zero_point_energy": -3.2, "thermal_enthalpy": 1.0, "minus_T_times_entropy": 46.1}, "the_same_rise_by_the_structures'_B3LYP-D4_kJ_per_mol": 55.7}, "rates": [{"celsius": 25, "barrier_by_ωB97M-V_kJ_per_mol": 77.4, "log10_of_the_rate_per_second_with_1_mol_per_L_of_etchant": {"ωB97M-V": -0.8, "PBE0-D3(BJ)": 2.4, "r²SCAN-D4": 8.7, "LC-ωPBE-D3(BJ)": -3.6, "CCSD(T)": -1.1, "ωB97M-V in C-PCM": -1.2}, "log10_of_the_dilute_rate_constant_from_the_separate_reactants_by_ωB97M-V_L_per_mol_s": -0.8}, {"celsius": 80, "barrier_by_ωB97M-V_kJ_per_mol": 86.8, "log10_of_the_rate_per_second_with_1_mol_per_L_of_etchant": {"ωB97M-V": 0.0, "PBE0-D3(BJ)": 2.7, "r²SCAN-D4": 8.0, "LC-ωPBE-D3(BJ)": -2.3, "CCSD(T)": -0.3, "ωB97M-V in C-PCM": -0.4}}], "no_reactants'_complex": "By ωB97M-V at 25 °C, the lowest that was found lies above both the separate reactants and a saddle or held point that leads on from it, so it's left out, and the path starts from the separate reactants.", "other_minima": [{"point": "intermediate 2", "what": "an adduct", "molecules": "SiH₃OF₃ + H₂O₂ + 2 H₂O", "free_energy_at_25_C_kJ_per_mol": {"ωB97M-V": 17.4, "PBE0-D3(BJ)": 15.7, "r²SCAN-D4": 9.9, "LC-ωPBE-D3(BJ)": 13.9, "CCSD(T)": 28.5, "ωB97M-V in C-PCM": 23.3}, "energy_without_thermal_terms_by_ωB97M-V_kJ_per_mol": -34.4, "centre": "Si2", "centre's_charge": 1.79, "centre's_neighbours": [{"atoms": "Si2–H5", "group": "H, which leaves", "length_ang": 1.469, "bond_order": 0.83, "charge": -0.24}, {"atoms": "Si2–F1", "group": "F", "length_ang": 1.723, "bond_order": 0.47, "charge": -0.62, "hydrogen_bonds_accepted": 1, "angle_from_the_leaving_atom": 90}, {"atoms": "Si2–F3", "group": "F", "length_ang": 1.687, "bond_order": 0.52, "charge": -0.65, "hydrogen_bonds_accepted": 0, "angle_from_the_leaving_atom": 93}, {"atoms": "Si2–F4", "group": "F", "length_ang": 1.636, "bond_order": 0.6, "charge": -0.6, "hydrogen_bonds_accepted": 0, "angle_from_the_leaving_atom": 120}, {"atoms": "Si2–O10", "group": "OH₂", "length_ang": 1.723, "bond_order": 0.58, "charge": -0.73, "hydrogen_bonds_accepted": 0, "angle_from_the_leaving_atom": 124}]}], "net_reaction": {"about": "That bond's reaction with the neutral reagent, between separate molecules in the continuum with no explicit water, each at 1 mol/L but for water, which is pure. The path's own products may differ from these, as by taking up water. Against eight measured equilibria, ωB97M-V's net reactions are 28 kJ/mol (109%) too favourable for the four in which HF replaces a borate's OH, and 6 (47%) off on average for the rest.", "smiles": "F[SiH](F)F + OO >> O + O[Si](F)(F)F", "free_energy_at_25_C_kJ_per_mol": {"ωB97M-V": -442.5, "PBE0-D3(BJ)": -437.4, "r²SCAN-D4": -442.3, "LC-ωPBE-D3(BJ)": -442.9, "CCSD(T)": -455.8, "ωB97M-V in C-PCM": -440.4}, "energy_without_thermal_terms_by_ωB97M-V_kJ_per_mol": -458.6}, "other_saddles_or_held_points": {"about": "These are the structures' own B3LYP-D4 energies, with no thermal terms, above the separate reactants. None is on the paths above.", "list": [{"between": ["the reactants' complex", "intermediate 2"], "is_a_saddle": false, "energy_kJ_per_mol": -12.7, "changing_bonds_ang": ["Si–O 3.37"]}, {"between": ["the products' complex", "an adduct"], "is_a_saddle": true, "energy_kJ_per_mol": 17.7, "changing_bonds_ang": ["Si–H 1.54", "H–O 1.78", "O–O 1.66"]}, {"between": ["an adduct", "an adduct"], "is_a_saddle": true, "energy_kJ_per_mol": 26.4, "changing_bonds_ang": ["O–H 2.15"]}]}, "starts_in_the_search": 7861, "series": ["Si–H, with F or SiH₃ on the centre, in which what changes is the number of SiH₃ groups on the centre", "Si–H, with F or GeH₃ on the centre, in which what changes is the number of GeH₃ groups on the centre", "Si–H, with H or F on the centre, in which what changes is the number of F groups on the centre", "Si–H, with OH or F on the centre, in which what changes is the number of F groups on the centre", "SiF₃–H with each etchant"], "structures_ang": {"the separate cluster": ["F 0.373 0.814 1.287", "Si -0.049 0.029 -0.030", "F 1.242 -0.058 -0.954", "F -0.407 -1.457 0.408", "H -1.159 0.673 -0.711"], "held point 1": ["F 2.719 2.355 -1.837", "Si 2.183 1.174 -0.878", "F 0.681 1.002 -1.386", "F 3.081 -0.058 -1.347", "H 2.382 1.681 0.470", "O 0.783 -1.736 -0.121", "O 1.380 -0.675 0.637", "O -0.517 0.394 2.060", "O -1.752 -1.205 -1.241", "O -2.493 0.936 0.286", "H 0.937 -2.521 0.437", "H 0.614 -0.314 1.199", "H -1.270 0.633 1.455", "H -0.902 -0.189 2.733", "H -0.896 -1.440 -0.822", "H -2.324 -1.974 -1.092", "H -2.320 1.745 -0.218", "H -2.288 0.193 -0.335"], "intermediate 1": ["F -3.216 -0.302 -1.245", "Si -1.711 0.182 -1.658", "F -2.065 0.071 -3.302", "F -0.689 -1.103 -1.745", "H -1.280 1.587 -1.808", "O -1.289 0.476 0.072", "O -1.471 -0.607 1.013", "O 0.523 1.939 0.955", "O 2.441 0.342 1.155", "O 0.948 -1.815 0.476", "H -0.269 1.343 0.582", "H 1.162 -2.718 0.759", "H 1.363 1.309 1.058", "H 0.273 2.263 1.839", "H 2.018 -0.511 0.877", "H 3.138 0.519 0.503", "H -0.615 -1.099 0.940", "H 0.739 -1.876 -0.473"], "saddle 1": ["F -1.902 -0.351 -2.349", "Si -0.931 -1.327 -1.484", "F -1.383 -2.873 -1.695", "F -1.755 -1.120 -0.069", "H 0.203 -1.351 -2.550", "O 0.793 -0.502 0.707", "O 0.589 -0.889 -0.907", "O 3.374 -0.682 0.779", "O 0.038 1.913 0.785", "O -2.630 1.459 0.726", "H 0.280 2.403 -0.017", "H -2.552 0.508 0.527", "H 1.812 -0.541 0.744", "H 3.797 -0.137 0.094", "H 3.752 -0.367 1.616", "H 0.521 0.506 0.723", "H -0.954 1.850 0.771", "H -3.053 1.501 1.598"], "the products' complex": ["F 1.560 0.336 -0.317", "Si 0.692 -0.331 -1.644", "F -0.127 -0.990 -2.986", "F 2.057 -0.213 -2.541", "H -0.045 -2.407 -1.218", "O 0.372 0.737 1.972", "O 0.437 -1.716 -0.739", "O -0.346 0.981 -1.586", "O -0.388 -1.672 1.867", "O -1.430 1.989 0.714", "H 0.999 0.674 1.202", "H -0.411 1.298 1.576", "H -0.076 -1.803 0.935", "H -1.348 2.955 0.751", "H 0.026 -0.242 2.058", "H -1.024 0.968 -2.279", "H 0.135 -2.283 2.410", "H -1.082 1.721 -0.175"], "intermediate 2": ["F 0.357 1.636 0.705", "Si 1.378 1.150 -0.595", "F 2.299 0.563 -1.880", "F 2.589 0.865 0.466", "H 1.229 2.471 -1.219", "O -1.291 0.023 3.069", "O 0.048 0.541 3.147", "O -1.786 -0.682 0.451", "O 0.565 -2.002 -2.591", "O 0.285 -0.159 -0.843", "H -1.838 0.756 3.411", "H 0.553 -1.671 -3.504", "H -1.674 -0.417 1.397", "H -0.590 -0.339 -0.282", "H -0.179 -2.625 -2.540", "H -2.545 -0.172 0.125", "H 0.419 -0.875 -1.569", "H 0.181 0.937 2.251"]}, "run_times": ["search by a learned potential (OrbMol-v2) plus a model of solvation, 2 runs (13 to 18 atoms): 121 to 979 s each on 16 vCPUs (AMD EPYC).", "convergence of saddles, with the descents to their ends, by B3LYP-D4 in C-PCM water, in PySCF, 6 runs (18 atoms): 103 to 592 s each on 8 vCPUs (AMD EPYC, Intel Xeon).", "relaxation of the lowest candidates by B3LYP-D4 in C-PCM water, in PySCF, 5 runs (18 atoms): 171 to 248 s each on 8 vCPUs (AMD EPYC, Intel Xeon).", "vibrations by B3LYP-D4 in C-PCM water, in PySCF, 6 runs (18 atoms): 212 to 287 s each on 16 vCPUs (AMD EPYC, Intel Xeon).", "search by a learned potential (OrbMol-v2) plus a model of solvation, 4 runs (3 to 6 atoms): 10 to 93 s each on 4 vCPUs (AMD EPYC).", "relaxation of the lowest candidates by B3LYP-D4 in C-PCM water, in PySCF, 5 runs (3 to 13 atoms): 16 to 130 s each on 4 vCPUs (AMD EPYC).", "vibrations by B3LYP-D4 in C-PCM water, in PySCF, 5 runs (3 to 13 atoms): 7 to 184 s each on 4 vCPUs (AMD EPYC, Intel Xeon).", "def2-TZVPD single points in PySCF, in four functionals in SMD water, and in ωB97M-V also in C-PCM and a vacuum, 11 runs (3 to 18 atoms): 18 to 413 s each on 4 vCPUs (AMD EPYC, Intel Xeon)."]}